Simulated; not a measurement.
{"material": "amorphous Ta₈₈Lu₁₂ oxide", "family": "amorphous high-κ oxides", "design": {"base": "Ta", "second": "Lu", "second_percent": 12, "third": null, "third_percent": 0, "fourth": null, "fourth_percent": 0, "nitrogen": 0}, "nominal_atomic_percent": {"Lu": 3.55, "O": 70.41, "Ta": 26.04}, "method": "One cell of this glass, which learned potentials quenched from the melt and DFT then relaxed. One cell's values scatter about the glass's. Springs kept the hot anions from pairing. So fast a quench leaves more disorder than a real glass has, and the composition may really crystallise or unmix. VASP then calculated the cells in r²SCAN+rVV10 at one k-point, without spin. A cell counts as relaxed if no force is over 0.15 eV/Å. A learned potential proposes how the ions follow a strain or a field, and directions in which it slides are pinned. That can leave one cell's modulus a fifth too high. The moduli are Voigt's averages, an upper bound. Neighbours are counted within 1.32 times the cation's usual distance to its three nearest anions, and their means are over the cations. The mean bond length averages each kind of bond's median. The formation energy is from the elements' crystals and molecules, whose runs had their own cutoff and k-meshes, with no correction. The electrons' responses are plain r²SCAN's. The spectrum is of independent electrons on a finer mesh, with the empty bands raised by HSE06's shift. Tauc's line is fitted where α is 30,000 to 200,000 per cm, and no gap is given where it ends well below the cells' lowest transitions. The index is at 633 nm, from ε∞ in a finite field, with that spectrum's dispersion.", "check_against_measurements": {"summary": "Against measurements on dense films and bulk glasses of oxides and oxynitrides, this method's mean error, and its root-mean-square error in a change, were: density 1% low and 5% (45 cases); Young's modulus 18% low and 21% (29 cases); index 1% high and 3% (34 cases); dielectric constant κ 3% low and 37% (76 cases); Tauc gap 13% low and 23% (31 cases, and 1 with no value). Over amorphous materials of all sorts, they were 1% high and 2% for 50 bond lengths, and 1% high and 13% for 53 coordination numbers. No formation energy or thermal conductivity was compared.", "properties": {"density": {"bar": "met", "least_change_taken_as_resolved": "12%"}, "Young's modulus": {"bar": "missed, with an error in a change of 21% (23% among films), against a bar of 11% and 64% for predicting no change", "least_change_taken_as_resolved": "26%"}, "refractive index": {"bar": "missed, with an error in a change of 4.1% among films, against a bar of 3.5% and 19% for predicting no change", "least_change_taken_as_resolved": "7%"}, "dielectric constant κ": {"bar": "missed, with an error in a change of 37% (45% among films), against a bar of 15% and 90% for predicting no change", "least_change_taken_as_resolved": "57%"}, "Tauc gap": {"bar": "missed, with an error in a change of 23%, against a bar of 9% and 39% for predicting no change", "least_change_taken_as_resolved": "26%"}, "mean bond length": {"bar": "missed, with an error in a change of 2.7% among films, against a bar of 2% and 22% for predicting no change", "least_change_taken_as_resolved": "4%"}, "mean coordination number": {"bar": "missed, with an error in a change of 13% (15% among films), against a bar of 10% and 69% for predicting no change", "least_change_taken_as_resolved": "17%"}}}, "atoms_in_the_cell": {"Lu": 4, "O": 71, "Ta": 26}, "density_g_per_cm3": 7.617, "youngs_modulus_gpa": 93.179, "mean_coordination": 5.767, "mean_bond_length_angstrom": 1.999, "formation_energy_ev_per_atom": -3.11, "bulk_modulus_gpa": 56.68, "shear_modulus_gpa": 38.001, "failures": [], "structure_from_the_learned_potential": {"cubic_cell_side_angstrom": 11.341, "positions_angstrom": {"Lu": [[4.427, 5.524, 1.997], [10.429, 2.967, 4.037], [10.209, 5.592, 6.158], [6.715, 8.41, 3.327]], "O": [[1.985, 10.935, 4.038], [4.344, 3.016, 1.456], [5.099, 6.508, 0.212], [1.994, 10.879, 10.759], [7.602, 7.399, 10.293], [10.956, 0.758, 1.42], [11.116, 3.389, 8.798], [1.341, 2.811, 6.829], [3.788, 0.697, 5.896], [9.936, 7.545, 5.357], [2.268, 5.124, 5.233], [6.536, 2.005, 9.635], [8.048, 9.993, 4.012], [8.084, 4.655, 9.672], [9.336, 2.003, 10.903], [5.719, 3.911, 4.559], [4.022, 8.98, 11.092], [3.445, 2.161, 4.028], [2.987, 4.447, 8.844], [2.93, 7.095, 9.156], [2.598, 10.003, 8.561], [0.593, 6.298, 10.176], [10.027, 3.488, 6.124], [6.828, 5.605, 6.942], [1.068, 8.418, 6.955], [6.612, 10.574, 6.207], [3.86, 6.014, 6.817], [6.276, 6.103, 3.049], [4.785, 9.397, 3.217], [4.813, 11.12, 8.25], [2.338, 0.897, 1.658], [6.485, 8.807, 1.255], [4.764, 8.801, 7.408], [5.9, 9.654, 9.82], [9.586, 3.146, 2.13], [5.528, 6.445, 8.983], [4.551, 0.685, 10.995], [11.283, 1.257, 5.537], [2.135, 9.536, 1.941], [3.307, 7.082, 3.058], [8.963, 1.236, 3.618], [3.329, 9.207, 5.428], [6.21, 2.061, 6.779], [1.098, 2.348, 3.595], [7.074, 2.011, 1.02], [3.947, 3.325, 6.518], [8.719, 8.037, 2.421], [10.479, 9.974, 6.725], [8.517, 5.14, 4.713], [0.685, 6.21, 1.879], [8.525, 10.954, 1.515], [8.94, 2.552, 8.281], [2.65, 4.612, 2.79], [11.109, 0.584, 8.442], [5.12, 4.012, 10.561], [11.254, 5.099, 4.217], [6.056, 7.298, 5.251], [0.25, 8.855, 9.297], [6.236, 1.162, 4.293], [0.887, 5.744, 7.411], [1.254, 7.815, 4.298], [10.439, 4.589, 11.301], [9.431, 6.367, 8.036], [7.803, 11.055, 8.594], [8.724, 1.002, 6.397], [7.208, 8.088, 7.751], [1.69, 11.096, 6.637], [1.368, 3.391, 0.857], [10.98, 9.521, 1.064], [10.739, 9.874, 3.858], [2.84, 5.472, 0.127]], "Ta": [[0.877, 5.207, 0.38], [6.518, 9.83, 7.912], [2.464, 4.367, 6.961], [5.586, 2.268, 11.331], [1.099, 10.836, 1.046], [9.566, 9.618, 2.335], [1.854, 1.095, 4.996], [7.764, 6.292, 8.747], [10.755, 2.14, 7.226], [5.323, 7.0, 7.043], [7.832, 0.323, 4.844], [7.427, 1.488, 8.062], [1.516, 5.933, 3.711], [11.192, 8.794, 5.342], [9.142, 1.503, 1.44], [6.762, 5.46, 4.783], [1.183, 7.212, 8.636], [5.966, 8.136, 11.06], [9.649, 3.566, 9.969], [0.471, 10.226, 8.023], [4.055, 5.479, 9.989], [3.066, 8.963, 3.505], [3.53, 10.39, 6.857], [2.543, 2.66, 2.182], [3.868, 10.477, 10.066], [4.977, 2.276, 5.263]]}}, "structure_relaxed_by_dft": {"cubic_cell_side_angstrom": 11.256, "positions_angstrom": {"Lu": [[4.476, 5.368, 2.073], [10.307, 3.015, 4.004], [10.121, 5.601, 6.111], [6.693, 8.358, 3.343]], "O": [[2.01, 10.824, 4.015], [4.314, 3.014, 1.408], [5.111, 6.312, 0.248], [1.946, 10.788, 10.613], [7.607, 7.346, 10.261], [10.768, 0.551, 1.537], [11.053, 3.302, 8.696], [1.391, 2.675, 6.645], [3.782, 0.748, 5.87], [9.75, 7.542, 5.273], [2.328, 5.094, 5.181], [6.402, 1.905, 9.449], [7.861, 9.937, 4.273], [8.039, 4.587, 9.557], [9.371, 1.889, 10.826], [5.489, 3.978, 4.329], [3.975, 8.782, 10.956], [3.381, 2.171, 3.963], [2.846, 4.366, 8.8], [2.868, 7.024, 9.038], [2.571, 9.821, 8.466], [0.568, 6.229, 10.097], [9.993, 3.507, 6.137], [6.864, 5.6, 6.915], [0.974, 8.319, 6.861], [6.597, 11.01, 6.549], [3.895, 5.933, 6.83], [6.348, 6.104, 3.033], [4.758, 9.395, 3.232], [4.722, 11.048, 8.32], [2.285, 0.856, 1.599], [6.39, 8.67, 1.274], [4.859, 8.826, 7.313], [5.893, 9.595, 9.842], [9.552, 3.13, 2.043], [5.514, 6.473, 8.976], [4.491, 0.641, 10.977], [11.151, 1.216, 5.402], [2.102, 9.409, 1.899], [3.321, 7.016, 3.089], [8.81, 1.321, 3.602], [3.313, 9.097, 5.442], [6.395, 2.346, 6.518], [1.055, 2.333, 3.508], [7.047, 2.066, 0.936], [3.985, 3.293, 6.54], [8.692, 8.067, 2.441], [10.371, 9.948, 6.65], [8.45, 4.913, 4.64], [0.637, 6.197, 1.886], [8.302, 10.871, 1.578], [8.852, 2.437, 8.252], [2.571, 4.567, 2.715], [11.071, 0.575, 8.423], [5.023, 3.923, 10.34], [11.183, 5.104, 4.23], [6.051, 7.227, 5.228], [0.193, 8.757, 9.22], [6.098, 1.107, 4.212], [0.856, 5.64, 7.301], [1.214, 7.804, 4.255], [10.326, 4.547, 11.213], [9.501, 6.401, 8.061], [7.895, 10.963, 8.711], [8.83, 1.005, 6.382], [7.247, 8.076, 7.702], [1.686, 11.023, 6.59], [1.334, 3.322, 0.762], [10.901, 9.33, 0.837], [10.621, 9.862, 3.737], [2.81, 5.455, 0.122]], "Ta": [[0.844, 5.164, 0.393], [6.575, 9.793, 8.063], [2.429, 4.28, 6.901], [5.52, 2.239, 11.158], [1.075, 10.698, 1.012], [9.574, 9.606, 2.145], [1.815, 1.121, 4.945], [7.8, 6.263, 8.711], [10.592, 2.025, 7.127], [5.325, 6.986, 7.027], [7.741, 0.4, 4.857], [7.337, 1.4, 7.878], [1.531, 5.929, 3.68], [11.029, 8.783, 5.253], [8.991, 1.497, 1.422], [6.714, 5.374, 4.752], [1.1, 7.125, 8.536], [5.898, 7.969, 10.998], [9.609, 3.472, 9.871], [0.473, 10.136, 7.97], [3.966, 5.448, 9.872], [3.045, 8.923, 3.514], [3.533, 10.346, 6.822], [2.499, 2.628, 2.116], [3.797, 10.363, 10.02], [4.932, 2.308, 5.187]]}}, "run_times": ["melt and quench on the learned potential PET-MAD-S 1.6 (with VASP's single points, to correct its pressure), 6 runs (101 to 102 atoms): 4,783 to 6,497 s each on 4 vCPUs (AMD EPYC, Intel Xeon).", "r²SCAN+rVV10 relaxation in VASP, 6 runs (101 to 102 atoms): 1,068 to 8,475 s each on 16 vCPUs (AMD EPYC, Intel Xeon).", "r²SCAN response to a field in VASP, 4 runs (101 to 102 atoms): 1,505 to 3,880 s each on 16 vCPUs (AMD EPYC).", "r²SCAN+rVV10 force constants in VASP, 4 runs (101 to 102 atoms): 693 to 1,102 s each on 16 vCPUs (AMD EPYC).", "r²SCAN+rVV10 elastic constants in VASP, 6 runs (101 to 102 atoms): 635 to 1,886 s each on 16 vCPUs (AMD EPYC).", "HSE06 levels in VASP, 4 runs (101 to 102 atoms): 362 to 549 s each on 16 vCPUs (AMD EPYC, Intel Xeon).", "r²SCAN optical spectrum in VASP, 4 runs (101 to 102 atoms): 577 to 1,068 s each on 16 vCPUs (AMD EPYC).", "r²SCAN response to a field in VASP (again, by damped steps, as the Born charges had missed their sum rule) (101 atoms): 3,949 s on 16 vCPUs (AMD EPYC)."]}